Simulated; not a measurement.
{"formula": "La2Ga3Si2", "space_group": "C2/m", "property": "relaxed structure and formation energy", "method": {"name": "r²SCAN", "program": "dft", "known_error": "On alloys and other crystals with few anions or none in our tests, it missed measured formation enthalpies by 0.05 eV per atom and volumes by 1.5% on average. Its competing phases and elements may have used any of our builds. Put on one zero, their energies agreed within 0.13 meV per atom in nine of ten, but about one magnetic run in fifty ended in another state."}, "notes": ["DFT took every step of the relaxation. No distortion of lower symmetry was looked for, except any that an order of spins or orbitals brings, so the crystal may be unstable against one.", "The hull is built from a list of measured and predicted phases of these elements, in the same method. Most of those were relaxed by a learned potential and then loosely by DFT, which in a few left the potential's cell as it was.", "The states at the Fermi level are averaged over about 0.1 eV.", "A label such as Ga1 counts that element's sites, in the structure's order.", "The formation energy is relative to double hcp La, α-Ga and diamond Si.", "Our list of phases has no other structure of this formula, so none was compared."], "caution": "Some of these results are doubtful; see the notes after them.", "structure": {"cell": {"a": 10.876, "b": 4.252, "c": 6.801, "beta": 102.44}, "sites": [["La", "4i", 0.3769, 0, 0.6854], ["Ga", "2a", 0, 0, 0], ["Ga", "4i", 0.3098, 0, 0.1466], ["Si", "4i", 0.0861, 0, 0.6386]], "relaxed_in": "r²SCAN", "before_relaxation": {"source": "a calculated one from the Alexandria database", "space_group": "C2/m", "cell": {"a": 10.837, "b": 4.266, "c": 6.822, "beta": 102.26}, "sites": [["La", "4i", 0.3778, 0, 0.683], ["Ga", "2a", 0, 0, 0], ["Ga", "4i", 0.3083, 0, 0.1436], ["Si", "4i", 0.0871, 0, 0.6376]]}}, "values": {"formation_energy_eV_per_atom": -0.542, "energy_above_hull_meV_per_atom": 174, "cohesive_energy_eV_per_atom": 4.22, "band_gap_eV": 0.0, "states_at_fermi_level_per_eV_per_atom": 0.34, "unenhanced_sommerfeld_coefficient_mJ_per_K2_per_mol_of_atoms": 0.79, "density_g_per_cm3": 5.87, "volume_Å3_per_atom": 21.94, "magnetic_order": "none", "dimensions_of_bonding": 3, "is_polar": false, "nearest_neighbours_Å": {"Si–Si": 2.35, "Ga–Si": 2.69, "La–Ga": 3.11}, "neighbours": {"La": "7 Ga at 3.11 to 3.58 Å, 5 Si (1 at 3.11, 2 at 3.15 and 2 at 3.18 Å) and 3 La (2 at 3.94 and 1 at 4.05 Å)", "Ga1": "2 Si at 2.81 Å (180° apart), 4 La at 3.11 Å and 6 Ga (4 at 3.27 and 2 at 3.30 Å)", "Ga2": "2 Si at 2.69 Å (105° apart), 5 Ga (2 at 3.01, 2 at 3.27 and 1 at 3.30 Å) and 5 La at 3.31 to 3.58 Å", "Si": "1 Si at 2.35 Å, 3 Ga (2 at 2.69 and 1 at 2.81 Å) and 5 La (1 at 3.11, 2 at 3.15 and 2 at 3.18 Å)"}, "lowest_mixture_of_other_formulas": [{"formula": "La3Ga4Si2", "space_group": "C2/m", "share_of_atoms": 0.771, "formation_energy_eV_per_atom": -0.827, "structure_is_from": "Alexandria"}, {"formula": "LaGa3", "space_group": "C2/m", "share_of_atoms": 0.114, "formation_energy_eV_per_atom": -0.682, "structure_is_by_analogy": true}, {"formula": "Si", "share_of_atoms": 0.114}], "energy_above_that_mixture_meV_per_atom": 174, "lower_form_from_a_second_start": {"space_group": "C2/m", "cell": {"a": 11.506, "b": 4.086, "c": 6.682, "beta": 82.97}, "sites": [["La", "4i", 0.3478, 0, 0.7292], ["Ga", "2a", 0, 0, 0], ["Ga", "4i", 0.3653, 0, 0.209], ["Si", "4i", 0.0666, 0, 0.6167]]}}, "notes_on_the_results": {"notes": ["Started from a learned potential's guess instead, DFT relaxes the crystal into another form, with space group C2/m and 22.27 Å³ per atom, which is 64 meV per atom lower, and which the energy above the hull doesn't count.", "Neighbours in that form: La has 5 Si (2 at 3.15, 2 at 3.26 and 1 at 3.41 Å) and 7 Ga at 3.18 to 3.46 Å. Ga1 has 2 Si at 2.58 Å, 4 Ga at 2.83 Å and 4 La at 3.36 Å. Ga2 has 2 Si at 2.52 Å (108° apart), 2 Ga at 2.83 Å and 5 La at 3.18 to 3.46 Å. Si has 1 Si at 2.32 Å, 3 Ga (2 at 2.52 and 1 at 2.58 Å) and 5 La (2 at 3.15, 2 at 3.26 and 1 at 3.41 Å).", "The other values and the later notes are of the crystal, and not of that form.", "No lower state came from starting with parallel or opposed spins."]}, "run_times": {"relaxation_and_ground_state": ["The learned potential PET-MAD, first guess at the structure, which DFT may not use (7 atoms): 9 s on 4 vCPUs (AMD EPYC).", "r²SCAN single point, 14 runs (7 atoms): from 10 s (240 k-points, light settings) to 30 s (243 k-points, spin-polarised, light settings) on 4 vCPUs (Intel Xeon), summing to 4.4 min.", "r²SCAN single point, 10 runs: from 5 s (7 atoms, 576 k-points) to 19 s (14 atoms, 120 k-points, spin-polarised, light settings) on 16 vCPUs, summing to 1.8 min.", "r²SCAN relaxation, 3 runs (7 atoms, 5 steps): from 8 s (288 k-points) to 10 s (576 k-points) on 16 vCPUs (AMD EPYC), summing to 28 s.", "r²SCAN relaxation (7 atoms, 108 k-points, 5 steps): 13 s on 4 vCPUs (Intel Xeon).", "r²SCAN single point with band energies (7 atoms, 300 k-points, bands at 429 k-points): 7 s on 16 vCPUs (AMD EPYC).", "Together these used 57 vCPU-minutes."]}}